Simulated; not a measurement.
{"formula": "Li4PmTm3Te8", "space_group": "R-3m", "property": "relaxed structure and formation energy", "method": {"name": "r²SCAN+rVV10", "program": "our DFT code"}, "notes": ["A learned potential took the relaxation's first steps, and DFT finished it. No distortion of lower symmetry was looked for, except any that an order of spins or orbitals brings, so the crystal may be unstable against one.", "The values with spin–orbit coupling rest on a further run, with no atom moved. All the others leave it out. In our tests on six compounds, our DFT code and VASP differed by 0.01 eV per atom on average in the coupling's effect on the formation energy.", "The hull is built from a list of measured and predicted phases of these elements, in the same method. Most of those were relaxed by a learned potential and then loosely by DFT, which in a few left the potential's cell as it was.", "The density takes Pm's mass number as 145.", "A label such as Li1 counts that element's sites, in the structure's order.", "The formation energy is relative to bcc Li, double hcp Pm, hcp Tm (taken without spin, though weak 5d moments would lower that metal by about 25 meV per atom in r²SCAN with 4f frozen) and trigonal Te.", "Our list of phases has no other structure of this formula, so none was compared.", "Pm and Tm are calculated as trivalent, with their 4f electrons held in the core, so those moments and levels are left out. Their PAW files are pslibrary's, regenerated with an added f projector that was set by agreement with VASP.", "Holding 4f in the core leaves false steps in formation energy from one lanthanide to the next. The energy above the hull mostly cancels these steps. A frozen 4f shell overstates the lanthanides' contraction. In our r²SCAN tests against measured cells, insulators' volumes were typically 2% too large with Pr or Nd and 1 to 2% too small with Dy to Tm, against 0.5% too large with Y, La or Lu. Tm's empty 4f level may really lie below the conduction band, and narrow the gap.", "Promethium has no stable isotope, so this crystal is radioactive.", "The gap in r²SCAN+rVV10 is typically 20 to 30% too narrow, by our tests.", "With spin–orbit coupling a gap in r²SCAN+rVV10 is usually too narrow, so it needn't be nearer the real one than the gap without.", "Its values with spin–orbit coupling are our DFT code's without it, plus the changes that VASP finds in r²SCAN, since our DFT code can't add it with our PAW files that hold 4f electrons in the core."], "caution": "Some of these results are doubtful; see the notes after them.", "structure": {"cell": {"a": 8.616, "c": 21.025}, "sites": [["Li", "3a", 0, 0, 0], ["Li", "9e", 0.5, 0, 0], ["Pm", "3b", 0, 0, 0.5], ["Tm", "9d", 0.5, 0, 0.5], ["Te", "6c", 0, 0, 0.2501], ["Te", "18h", 0.1626, 0.8374, 0.0817]], "relaxed_in": "r²SCAN+rVV10", "before_relaxation": {"source": "a calculated one from the Alexandria database", "space_group": "R-3m", "cell": {"a": 8.672, "c": 21.169}, "sites": [["Li", "3a", 0, 0, 0], ["Li", "9e", 0.5, 0, 0], ["Pm", "3b", 0, 0, 0.5], ["Tm", "9d", 0.5, 0, 0.5], ["Te", "6c", 0, 0, 0.2504], ["Te", "18h", 0.1628, 0.8372, 0.0815]]}}, "values": {"formation_energy_eV_per_atom": -1.507, "energy_above_hull_meV_per_atom": 5, "band_gap_eV": 1.24, "density_g_per_cm3": 6.27, "volume_Å3_per_atom": 28.16, "magnetic_order_without_4f_moments": "none", "formation_energy_with_spin_orbit_eV_per_atom": -1.493, "band_gap_with_spin_orbit_eV": 0.95, "dimensions_of_bonding": 3, "is_polar": false, "nearest_neighbours_Å": {"Li–Te": 2.97, "Tm–Te": 3.04, "Pm–Te": 3.11}, "neighbours": {"Li1": "6 Te at 2.97 Å [LiTe₆ octahedron]", "Li2": "6 Te (2 at 3.04 and 4 at 3.05 Å) [LiTe₆ octahedron]", "Pm": "6 Te at 3.11 Å [PmTe₆ octahedron]", "Tm": "6 Te at 3.04 Å [TmTe₆ octahedron]", "Te1": "3 Li at 3.04 Å and 3 Tm at 3.04 Å", "Te2": "3 Li (1 at 2.97 and 2 at 3.05 Å), 2 Tm at 3.04 Å and 1 Pm at 3.11 Å"}, "lowest_mixture_of_other_formulas": [{"formula": "LiTmTe2", "space_group": "P-3m1", "share_of_atoms": 0.75, "formation_energy_eV_per_atom": -1.508, "structure_is_from": "Alexandria"}, {"formula": "Pm2Te3", "space_group": "Pnma", "share_of_atoms": 0.156, "formation_energy_eV_per_atom": -1.732, "structure_is_by_analogy": true}, {"formula": "Li2Te", "space_group": "Fm-3m", "share_of_atoms": 0.094, "formation_energy_eV_per_atom": -1.178, "structure_is_from": "the Materials Project"}], "energy_above_that_mixture_meV_per_atom": 5}, "notes_on_the_results": {"notes": ["Through its 6 Te, Li1 shares edges with 6 Li and 6 Tm, and corners with 6 Pm. Through its 6 Te, Li2 shares edges with 6 Li, 2 Pm and 4 Tm, and corners with 6 Tm. Through its 6 Te, Pm shares edges with 6 Li and 6 Tm, and corners with 6 Li. Through its 6 Te, Tm shares edges with 6 Li, 2 Pm and 4 Tm, and corners with 6 Li.", "No moments survive from a start with parallel spins.", "Whether the band gap is direct is left open, since the calculated cell is nearly 4 copies of a smaller one, whose bands it folds together.", "In VASP's r²SCAN, the gap with spin–orbit coupling is 0.97 eV, against 1.27 eV without it. Its band edges weren't searched for again with spin–orbit coupling, so its gap with that may be too wide."], "on_the_method": {"known_error": "On compounds with a large volume per atom in our tests, it missed measured formation enthalpies by 0.06 eV per atom and volumes by 1.7% on average. Its competing phases and elements may have used any of our builds. Put on one zero, their energies agreed within 0.13 meV per atom in nine of ten, but about one magnetic run in fifty ended in another state."}}, "run_times": {"relaxation_and_ground_state": ["The learned potential PET-OMat, first guess at the structure, which DFT may not use (16 atoms): 6 s on 4 vCPUs (Intel Xeon).", "Our DFT code, r²SCAN+rVV10 single point, 2 runs (16 atoms): 31 s (3×3×3 k-mesh, spin-polarised) and 35 s (108 k-points) on 4 vCPUs (Intel Xeon).", "Our DFT code, r²SCAN+rVV10 relaxation (16 atoms, 3×3×3 k-mesh, 6 steps): 12 s on 16 vCPUs (Intel Xeon).", "Our DFT code, r²SCAN+rVV10 single point with band energies (16 atoms, 3×3×3 k-mesh, bands at 35 k-points): 17 s on 16 vCPUs (Intel Xeon).", "Our DFT code, r²SCAN+rVV10 single point with band energies (16 atoms, 3×3×3 k-mesh, bands at 3 k-points): 22 s on 4 vCPUs (Intel Xeon)."]}}